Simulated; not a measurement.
{"formula": "BaV2P2", "space_group": "I4/mmm", "property": "relaxed structure and formation energy", "method": {"name": "r²SCAN", "program": "dft", "known_error": "On magnetic metals in our tests, it missed measured formation enthalpies by 0.08 eV per atom and volumes by 2% on average. Its competing phases and elements may have used any of our builds. Put on one zero, their energies agreed within 0.13 meV per atom in nine of ten, but about one magnetic run in fifty ended in another state."}, "notes": ["A learned potential took the relaxation's first steps, and DFT finished it. No distortion of lower symmetry was looked for, except any that an order of spins or orbitals brings, so the crystal may be unstable against one.", "The hull is built from a list of measured and predicted phases of these elements, in the same method. Most of those were relaxed by a learned potential and then loosely by DFT, which in a few left the potential's cell as it was.", "In our tests the cohesive energies of 22 transition metals missed by 0.4 eV per atom on average, and a compound carries its elements' errors in proportion.", "The states at the Fermi level are averaged over about 0.1 eV.", "The formation energy is relative to bcc Ba, bcc V and black P (measured enthalpies usually start from red P or else from white P, which lies higher).", "Our list of phases has no other structure of this formula, so none was compared."], "caution": "Some of these results are doubtful; see the notes after them.", "structure": {"cell": {"a": 3.85, "c": 13.638}, "sites": [["Ba", "2a", 0, 0, 0], ["V", "4d", 0, 0.5, 0.25], ["P", "4e", 0, 0, 0.3558]], "relaxed_in": "r²SCAN", "before_relaxation": {"source": "a guess, made by putting other elements into another crystal's structure, and relaxing or resizing it with learned potentials", "space_group": "I4/mmm", "cell": {"a": 3.82, "c": 13.692}, "sites": [["Ba", "2a", 0, 0, 0], ["V", "4d", 0, 0.5, 0.25], ["P", "4e", 0, 0, 0.3565]]}}, "values": {"formation_energy_eV_per_atom": -1.019, "energy_above_hull_meV_per_atom": 25, "cohesive_energy_eV_per_atom": 4.65, "band_gap_eV": 0.0, "states_at_fermi_level_per_eV_per_atom": 0.1, "unenhanced_sommerfeld_coefficient_mJ_per_K2_per_mol_of_atoms": 0.23, "density_g_per_cm3": 4.95, "volume_Å3_per_atom": 20.22, "magnetic_order": "antiferromagnetic", "kind_of_order_is_decided_in_this_method": true, "net_moment_μB_per_formula_unit": 0.0, "dimensions_of_bonding": 3, "is_polar": false, "nearest_neighbours_Å": {"V–P": 2.41, "Ba–P": 3.36}, "neighbours": {"Ba": "8 P at 3.36 Å [BaP₈ cube]", "V": "4 P at 2.41 Å and 4 V at 2.72 Å [VP₄ tetrahedron]", "P": "4 V at 2.41 Å and 4 Ba at 3.36 Å"}, "shortest_distances_of_other_pairs_Å": {"Ba–Ba": 3.85, "Ba–V": 3.92}, "lowest_mixture_of_other_formulas": [{"formula": "V12P7", "space_group": "P-6", "share_of_atoms": 0.57, "formation_energy_eV_per_atom": -0.916, "structure_is_from": "the Materials Project"}, {"formula": "Ba5P4", "space_group": "Cmce", "share_of_atoms": 0.36, "formation_energy_eV_per_atom": -1.27, "structure_is_from": "the Materials Project"}, {"formula": "V4P3", "space_group": "Cmcm", "share_of_atoms": 0.07, "formation_energy_eV_per_atom": -0.933, "structure_is_from": "the Materials Project"}], "energy_above_that_mixture_meV_per_atom": 25}, "notes_on_the_results": {"notes": ["Through its 8 P, Ba shares faces with 4 Ba, edges with 4 Ba and 8 V, and corners with 16 V. Through its 4 P, V shares edges with 4 Ba and 4 V, and corners with 8 Ba and 4 V (V–P–V 106°).", "The relaxed crystal is itself among the listed phases, one built by analogy with a form of BaMn₂P₂.", "Only some starts reach its moments, and DFT often gives such a metal moments that the real one lacks, so this one's may not be real.", "In its magnetic order, a distortion strains the crystal by up to 0.3%, which is averaged out in the structure that is given.", "It has no gap, as the valence and conduction bands overlap, by at least 0.28 eV."]}, "run_times": {"relaxation_and_ground_state": ["The learned potential PET-OMat, first guess at the structure, which DFT may not use (5 atoms): 13 s on 4 vCPUs (AMD EPYC).", "r²SCAN single point, 16 runs: from 4 s (5 atoms, 576 k-points, light settings) to 17 s (5 atoms, 1,024 k-points, spin-polarised) on 4 vCPUs (AMD EPYC), summing to 2.4 min.", "r²SCAN single point, 3 runs (spin-polarised): from 8 s (10 atoms, 288 k-points, light settings) to 10 s (10 atoms, 512 k-points) on 16 vCPUs (AMD EPYC), summing to 28 s.", "r²SCAN relaxation, 4 runs (5 atoms, 400 k-points): from 11 s (5 steps) to 28 s (spin-polarised, 5 steps) on 4 vCPUs (AMD EPYC), summing to 71 s.", "r²SCAN relaxation, 2 runs (10 atoms, 200 k-points, spin-polarised): 15 s (5 steps) and 15 s (6 steps) on 16 vCPUs (AMD EPYC).", "r²SCAN single point with band energies, 3 runs (10 atoms, 512 k-points, spin-polarised): from 9 s (bands at 10 k-points) to 19 s (bands at 200 k-points) on 16 vCPUs (AMD EPYC), summing to 41 s.", "Together these used 41 vCPU-minutes."]}}